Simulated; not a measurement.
{"formula": "Au3F8", "space_group": "P2_1/c", "property": "Bader charges", "method": {"name": "r²SCAN+rVV10, with Bader's analysis of the density", "program": "our DFT code", "known_error": "In our tests on over 100 crystals, our DFT code's and VASP's mean charges of an element differed by 0.01 e in the median, and by about 0.3 e at most, in perchlorates, where our DFT code's match a calculation with all the electrons."}, "notes": ["Sites are numbered by element in the order of the structure's list, and are given only where an element's atoms differ by 0.05 e or more.", "A Bader charge is not an oxidation state: in a salt it's usually smaller, and in an alloy it also counts how the atoms share the space.", "Our own script averages the atoms' charges, and gives any maximum of the density on a bond between two like atoms of a non-metal or metalloid to those atoms.", "The values leave out spin–orbit coupling.", "The remaining notes are on the crystal's structure and ground state.", "Without a U, the gap in r²SCAN+rVV10 of a compound with moments on an open d shell can be several times too narrow.", "r²SCAN+rVV10 can choose the wrong magnetic order, or give one to a crystal that really has none."], "caution": "The crystal's structure or ground state is in some doubt; see the notes after the results.", "values": {"mean_charges_e": {"Au": 1.47, "F": -0.55}, "charges_of_unlike_sites_e": {"Au1": 1.29, "Au2": 1.57}, "mean_basin_volumes_Å3": {"Au": 17.0, "F": 12.9}}, "structure": {"cell": {"a": 5.117, "b": 10.645, "c": 7.63, "beta": 132.19}, "sites": [["Au", "2a", 0, 0, 0], ["Au", "4e", 0.1346, 0.1805, 0.4523], ["F", "4e", 0.0545, 0.6553, 0.7052], ["F", "4e", 0.1832, 0.5976, 0.3599], ["F", "4e", 0.3384, 0.0223, 0.6067], ["F", "4e", 0.4178, 0.2306, 0.2468]], "relaxed_in": "r²SCAN+rVV10", "starting_structure": "a measured one from the Crystallography Open Database"}, "ground_state": {"method": "r²SCAN+rVV10", "program": "our DFT code", "energy_above_hull_meV_per_atom": 0, "magnetic_order": "ferromagnetic", "kind_of_order_is_decided_in_this_method": false}, "notes_on_the_results": {"notes": ["The remaining notes are on the crystal's structure and ground state.", "The magnetic order is undecided, since the lowest states are too close to rank with confidence.", "The gap depends on the order: in r²SCAN+rVV10 and on the same k-points, another state, with opposed spins and no net moment, has a gap that is 0.07 eV wider."]}, "run_times": {"this_property": ["Our DFT code, r²SCAN+rVV10 single point with Bader charges (22 atoms, 128 k-points, spin-polarised): 37 s on 16 vCPUs (AMD EPYC)."]}}